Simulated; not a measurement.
{"formula": "K2MnZr3S8", "space_group": "R3m", "property": "band gap", "method": {"name": "HSE06, without phonons or spin–orbit coupling", "program": "dft", "known_error": "In our tests on eight chalcogenides of divalent manganese, HSE06 missed the measured gap by 0.3 eV on average, and was about 1 eV too narrow in the one oxide."}, "notes": ["Whether the gap is direct is judged in the zone of the magnetic cell, which is twice as large as the crystal's primitive cell and folds its bands.", "The remaining notes are on the crystal's structure and ground state.", "r²SCAN+rVV10 can choose the wrong magnetic order, or give one to a crystal that really has none."], "values": {"band_gap_eV": 1.61, "gap_type": "indirect", "least_direct_gap_eV": 1.65}, "structure": {"cell": {"a": 7.421, "c": 23.471}, "sites": [["K", "3a", 0, 0, 0], ["K", "3a", 0, 0, 0.3486], ["Mn", "3a", 0, 0, 0.5045], ["Zr", "9b", 0.1642, 0.8358, 0.8321], ["S", "3a", 0, 0, 0.2243], ["S", "3a", 0, 0, 0.769], ["S", "9b", 0.165, 0.835, 0.1055], ["S", "9b", 0.1698, 0.8302, 0.5608]], "relaxed_in": "r²SCAN+rVV10", "starting_structure": "a calculated one from the Alexandria database"}, "ground_state": {"method": "r²SCAN+rVV10", "program": "dft", "energy_above_hull_meV_per_atom": 21, "band_gap_eV": 0.8, "magnetic_order": "antiferromagnetic"}, "run_times": {"this_property": ["HSE06 single point with band energies (28 atoms, 15 k-points, bands at 5 k-points, spin-polarised): 98 s on 32 vCPUs (Intel Xeon)."]}}